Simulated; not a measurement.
{"formula": "SrAl2(PO4)2F2", "space_group": "P2_12_12_1", "property": "pair of antisites", "of": {"defect": "Al and Sr on each other's sites", "charge": 0}, "method": {"name": "r²SCAN supercell, relaxed in a fixed cell", "program": "dft", "known_error": "It wasn't checked against measurement; in our tests larger cells changed it by up to 0.52 eV, and may change it by more where the two atoms aren't neighbours or leave their sites."}, "notes": ["Only the neutral defect was calculated, though in a crystal with a gap a charged one may cost less.", "An element's sites are numbered in the order in which the structure lists them.", "The remaining notes are on the crystal's structure and ground state.", "The gap in r²SCAN is typically 20 to 30% too narrow, by our tests."], "structure": {"cell": {"a": 4.668, "b": 12.029, "c": 12.206}, "sites": [["Sr", "4a", 0.2473, 0.0042, 0.2633], ["Al", "4a", 0.0054, 0.1439, 0.5021], ["Al", "4a", 0.2475, 0.2499, 0.1067], ["P", "4a", 0.0278, 0.5345, 0.4993], ["P", "4a", 0.2459, 0.2599, 0.7165], ["O", "4a", 0.0118, 0.8058, 0.7188], ["O", "4a", 0.0324, 0.7936, 0.2933], ["O", "4a", 0.092, 0.1055, 0.0948], ["O", "4a", 0.0983, 0.6045, 0.6026], ["O", "4a", 0.1305, 0.6424, 0.1494], ["O", "4a", 0.1506, 0.1618, 0.644], ["O", "4a", 0.2003, 0.9518, 0.9593], ["O", "4a", 0.214, 0.5262, 0.9528], ["F", "4a", 0.0165, 0.2919, 0.9937], ["F", "4a", 0.2145, 0.2632, 0.4614]], "relaxed_in": "r²SCAN", "starting_structure": "a measured one from the Crystallography Open Database"}, "values": {"energy_to_exchange_two_nearby_atoms_eV": null}, "ground_state": {"method": "r²SCAN", "program": "dft", "energy_above_hull_meV_per_atom": 0, "magnetic_order": "none"}, "notes_on_the_results": {"notes": ["Its energy isn't settled. Of the 50 atoms over 5.0 Å away, it moves 2 by more than the 0.5 Å that is allowed. The largest such move is Sr's 0.78 Å, so the supercell may be too small for it, or the crystal unstable. In a supercell of 120 atoms that repeats every 9.3 Å, the calculation gave 6.14 eV for the exchange of Al2–Sr (3.52 Å). A lone swap's energy in this crystal may be very different, so nothing here counts as a value. A learned potential (PET-OMat) gave DFT its first guess."]}, "run_times": {"this_property": ["The learned potential PET-OMat, relaxations of a supercell with an antisite pair (120 atoms, 3 defect positions): 4.6 min on 16 vCPUs (AMD EPYC).", "r²SCAN relaxation in a fixed cell, 5 runs (120 atoms, 4 k-points): from 23 s (8 steps) to 65 s (9 steps) on 16 vCPUs, summing to 3.4 min.", "r²SCAN single point, 11 runs: from 19 s (120 atoms, 4 k-points, spin-polarised) to 3.0 min (120 atoms, 3×3×3 k-mesh) on 16 vCPUs, summing to 14 min.", "r²SCAN single point (60 atoms, 8 k-points): 57 s on 4 vCPUs (Intel Xeon).", "Together these used 5.8 vCPU-hours.", "Its runs, timed or not, include those on the perfect crystal."]}}